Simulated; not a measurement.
{"formula": "La2Pt4AsP3", "space_group": "P-4m2", "property": "electric field gradients and quadrupole couplings", "method": {"name": "r²SCAN", "program": "dft", "known_error": "In our tests on 74 crystals, 83 quadrupole couplings of various elements lay typically 10% from the measured ones, and within 25% four times in five, though small ones can be far off."}, "notes": ["The gradients are for atoms at rest. Vzz is the tensor's principal value of largest size. A coupling is the size of eQVzz/h, for the isotope's tabulated quadrupole moment Q (Stone, IAEA, INDC(NDS)-0833, 2021). A site's number counts its element's sites in the structure's order.", "Spin–orbit coupling is left out, which can move the gradients at and beside Pt. In our tests it moved some heavy elements' by next to nothing, and Bi's in Bi₂Se₃ by over half."], "caution": "Some of these results are doubtful; see the notes after them.", "structure": {"cell": {"a": 4.403, "c": 9.527}, "sites": [["La", "2g", 0, 0.5, 0.2493], ["Pt", "1a", 0, 0, 0], ["Pt", "1b", 0.5, 0.5, 0], ["Pt", "2g", 0, 0.5, 0.6202], ["As", "1c", 0.5, 0.5, 0.5], ["P", "1d", 0, 0, 0.5], ["P", "2g", 0, 0.5, 0.8721]], "relaxed_in": "r²SCAN", "starting_structure": "a calculated one from the Alexandria database"}, "values": {"sites": {"La": {"Vzz_1e21_V_per_m2": -2.47, "asymmetry": 0.11, "isotope": "139La", "quadrupole_coupling_size_MHz": 12.3, "highest_NQR_line_MHz": 2.64}, "Pt1": {"Vzz_1e21_V_per_m2": null}, "Pt2": {"Vzz_1e21_V_per_m2": null}, "Pt3": {"Vzz_1e21_V_per_m2": null}, "As": {"Vzz_1e21_V_per_m2": -7.07, "asymmetry": 0.0, "Vzz_axis": "along c", "isotope": "75As", "quadrupole_coupling_size_MHz": 53.2, "highest_NQR_line_MHz": 26.6}, "P1": {"Vzz_1e21_V_per_m2": -2.72, "asymmetry": 0.0}, "P2": {"Vzz_1e21_V_per_m2": 0.27, "asymmetry": 0.21}}}, "ground_state": {"method": "r²SCAN", "program": "dft", "energy_above_hull_meV_per_atom": 112, "magnetic_order": "none"}, "notes_on_the_results": {"notes": ["In 10²¹ V/m², Vzz comes out as −6.01 (asymmetry 0.00) at Pt1, −5.63 (asymmetry 0.00) at Pt2 and −7.63 (asymmetry 0.35) at Pt3. That isn't given as a value, since it's what is left of large parts that cancel, on which our codes have disagreed.", "By Löwdin's projections, As's p orbital along the axis of Vzz holds 1.25 electrons, and the two across it 1.14 each on average. These counts move charge from anions to cations, so they compare only between sites with like neighbours, and to about 0.03 electron. In our tests an imbalance of under 0.2 electron followed the gradient poorly.", "At La, P1 and P2, a coarser mesh of k-points may change the gradient by up to a quarter, or by 0.04 × 10²¹ V/m² where it is small."]}, "run_times": {"this_property": ["r²SCAN single point with electric field gradients (10 atoms, 2,028 k-points): 18 s on 16 vCPUs (AMD EPYC).", "r²SCAN single point with electric field gradients (10 atoms, 1,000 k-points): 32 s on 4 vCPUs (AMD EPYC).", "r²SCAN single point (10 atoms, 486 k-points): 37 s on 4 vCPUs (AMD EPYC).", "Together these used 9.4 vCPU-minutes."]}}